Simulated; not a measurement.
{"formula": "La3GeSi", "space_group": "Pmmn", "property": "a calculation that gave no result", "of": {"calculation": "magnetocrystalline anisotropy", "settings": {"functional": "r2SCAN", "self-consistent": false}}, "method": {"name": "magnetocrystalline anisotropy, for the crystal as relaxed in r²SCAN", "program": "dft"}, "caution": "The crystal's structure or ground state is in some doubt; see the notes after the results.", "structure": {"origin_choice": 2, "cell": {"a": 4.59, "b": 9.253, "c": 6.714}, "sites": [["La", "2a", 0.25, 0.25, 0.2512], ["La", "4e", 0.25, 0.0463, 0.7555], ["Ge", "2b", 0.25, 0.75, 0.4369], ["Si", "2b", 0.25, 0.75, 0.0569]], "relaxed_in": "r²SCAN", "starting_structure": "a calculated one from the Alexandria database"}, "ground_state": {"method": "r²SCAN", "program": "dft", "energy_above_hull_meV_per_atom": 89, "magnetic_order": "ferromagnetic", "kind_of_order_is_decided_in_this_method": false}, "notes_on_the_results": {"notes": ["The anisotropy is not settled, since the spins' response to spin–orbit coupling could not be solved.", "The remaining notes are on the crystal's structure and ground state.", "The magnetic order is undecided, since the lowest states are too close to rank with confidence. DFT often gives a metal weak moments that the real one lacks, so this one's may not be real."]}, "run_times": {"this_calculation": ["r²SCAN single point with force-theorem magnetic anisotropy, stopped by an error (10 atoms, 128 k-points, spin-polarised): 54 s on 16 vCPUs (AMD EPYC)."]}}